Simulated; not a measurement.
{"step": "CH3NC(CH2)NCH2* → CH3NC(CH2)N* + CH2*", "face": "η₂-CuAl(001)", "about": "Part of a network of reactions for the thermal atomic layer deposition of CuAl on itself. The slab was cut from the crystal at rev-vdW-DF2's lattice (a = 12.064, b = 4.085, c = 6.914 Å), and is 11.3 Å thick, with its lowest 70% of atoms held and Al and Cu outermost. That cell is monoclinic, with β = 124.9°. In rev-vdW-DF2 it had the lowest surface energy of 43 endings of 6 low-index faces that aren't polar, each in its smallest cell, at chemical potentials midway between those of the film's equilibria with its two neighbouring solids. In rev-vdW-DF2's tests of this slab with Cl, CO and an adatom, a finer k-mesh than the energies' moved an energy of adsorption by up to 0.02 eV (1.6%), a wider cell (where the site was the same) by 0.01 eV (1.1%), and more held layers by 0.05 eV (3.6%), where the percentages are of those energies' mean size. The film is taken to be this form of the crystal, though it may grow in another, or be amorphous.", "method": "Plane-wave PAW DFT in our DFT code. rev-vdW-DF2 made the structures and vibrations, from starts that learned potentials proposed, and r²SCAN+rVV10, optB88-vdW and RPBE are single points on those structures. optB88-vdW is close kin to rev-vdW-DF2, so their agreement shows little, and RPBE has no dispersion, so it binds large fragments too weakly. A star marks what is adsorbed. Each fragment is alone in its cell on a clean face, where a film that grows is crowded and rough. Energies are electronic, with no zero-point energy unless they say so. The slab is Al60Cu55, with its lowest 80 atoms held, in a cell of 1.23 nm² by 27.5 Å, with a dipole correction. Its k-mesh is 2×2 shifted for structures and 3×3 shifted for energies, which are extrapolated from a Gaussian smearing of 0.2 eV. Each energy had a search for lower electronic states. rev-vdW-DF2's also tested for a magnet, and the other methods have spin only where it found one. Wavenumbers are with the slab held still, so by the reduced mass the stretch of a bond to one of its atoms is too low, by up to about half where that atom is much the lighter. Reactants and products are each at their lowest found, and apart, from runs that aren't among those timed here. Atoms count as bonded within 1.22 times the sum of their covalent radii plus 0.1 Å, and hollows of different stacking aren't told apart.", "search": "The learned potential PET-MAD began 18 scans and 40 guesses with the bonds half made, and refined the lowest, which it also tried at 24 other places. Another learned potential climbed from 32 copies of the lowest tops. DFT tried 2 of the lowest paths, and a lower one may exist. Moves between sites and conformers are taken to be faster than the step. One calculator jumped between all these structures, which is the likely cause of any warning on its trajectory's energy.", "known_errors": ["Against 15 barriers of small molecules on Ru, Rh, Ir and NiAl, derived from measurements (three are those of functionals that match molecular beams, one of them RPBE), the mean absolute error was 0.41 eV (46% of the mean size) in rev-vdW-DF2, 0.50 (55%) in r²SCAN+rVV10, 0.35 (39%) in optB88-vdW and 0.16 (18%) in RPBE. On average rev-vdW-DF2 put the 7 from the gas 0.56 eV (77%) too low, the 5 splittings on the surface 0.29 eV (31%) too low and the 3 recombinations 0.28 eV (22%) too high. In rev-vdW-DF2, 29 differences between them of over 0.2 eV (0.87 on average) were 58% off, and 86% had the right sign. So rev-vdW-DF2 missed our pass mark (0.2 eV and 25%, with differences under 50% off and 85% right in sign). RPBE met it. Trends between faces are barely tested. No measured case had a halogen, a precursor or a large ligand, or was on Mo or a silicide.", "A random 162 steps were searched again on PET-MAD alone, about three times as hard and from another seed. In rev-vdW-DF2 its top was over 0.1 eV lower (about 14% of a typical barrier) in 24, and that much higher in 11. Only 10 of the lower ones were converged saddles that lead to the products, and those were at most 0.5 eV lower.", "As a test of the program alone, VASP made r²SCAN+rVV10 single points on the same structures for 1099 steps of smaller fragments without spin. Its barriers differed from our DFT code's by a mean 0.004 eV (0.6% of their mean size), and by at most 0.03."], "outcome": "The top is a saddle that was converged on DFT's forces, with a negative curvature along its mode. DFT relaxations from its two sides gave the structures before and after it. Those could stop at 0.05 eV/Å, so either may be a shelf and no true minimum.", "top_above_the_reactants_eV": {"rev-vdW-DF2": 1.52, "r²SCAN+rVV10": 1.52, "optB88-vdW": 1.46, "RPBE": 1.51, "range": "0.06 eV, 4% of their mean size (0.06 eV without RPBE)"}, "reaction_energy_eV": {"rev-vdW-DF2": -0.74, "r²SCAN+rVV10": -0.74, "optB88-vdW": -0.88, "RPBE": -0.8, "range": "0.14 eV, 18% of their mean size (0.14 eV without RPBE)", "signs": "agree"}, "rates": {"about": "By transition-state theory, at kT/h over the highest in free energy of the top and the two sides, with no tunnelling, diffusion or count of equivalent paths. Where two fragments meet, a constant is per site, and is to be multiplied by both coverages. The adsorbate's atoms vibrate harmonically on a rigid slab, with imaginary modes and those under 50 cm⁻¹ raised to that, which understates the entropy of what is loosely bound.", "°C": [200, 300, 400], "forward": {"rev-vdW-DF2_zero_point_change_to_the_top_eV": -0.1, "rev-vdW-DF2_prefactor_over_the_top_at_300_°C_per_s": "1.3e+13", "log10_rate_constant_per_s": {"rev-vdW-DF2": [-2.1, 0.7, 2.6], "r²SCAN+rVV10": [-2.1, 0.6, 2.6], "optB88-vdW": [-1.4, 1.2, 3.0], "RPBE": [-2.0, 0.7, 2.7], "range": [0.7, 0.6, 0.4], "range_without_RPBE": [0.7, 0.6, 0.4]}}, "backward": {"rev-vdW-DF2_zero_point_change_to_the_top_eV": -0.03, "rev-vdW-DF2_prefactor_over_the_top_at_300_°C_per_s": "1.0e+13", "log10_rate_constant_per_s": {"rev-vdW-DF2": [-10.8, -6.6, -3.7], "r²SCAN+rVV10": [-10.9, -6.7, -3.7], "optB88-vdW": [-11.7, -7.4, -4.3], "RPBE": [-11.4, -7.1, -4.1], "range": [0.9, 0.8, 0.6], "range_without_RPBE": [0.9, 0.8, 0.6]}}}, "in_rev-vdW-DF2": {"apart": {"CH3NC(CH2)NCH2*": "C to 1 Al; N to 1 Al (×2); C to 1 Cu", "CH2*": "C to 2 Al", "CH3NC(CH2)N*": "C to 1 Al; N to 1 Al and 1 Cu; N to 1 Al"}, "along_the_path": {"before": {"eV_against_the_top_on_the_structures_mesh": -0.79, "parting_C1–N4_Å": 1.52, "bonded": "C to 1 Al (×2); N to 1 Al and 1 Cu; N to 1 Al"}, "top": {"eV_against_the_top_on_the_structures_mesh": 0.0, "parting_C1–N4_Å": 2.08, "bonded": "C to 1 Al and 1 Cu; N to 1 Al and 1 Cu; C to 1 Al; N to 1 Al"}, "after": {"eV_against_the_top_on_the_structures_mesh": -1.24, "parting_C1–N4_Å": 3.06, "bonded": "C to 1 Al and 1 Cu; N to 1 Al and 1 Cu; C to 1 Al; N to 1 Al"}}, "at_the_top": {"bonds_to_the_slab_Å": {"C1–Al(s)": [2.04], "C1–Cu(s)": [2.37], "N4–Al(s)": [1.88], "N4–Cu(s)": [2.06], "C6–Al(s)": [2.12], "N9–Al(s)": [1.91]}, "own_bonds_Å": {"N4–C5": 1.36, "C5–C6": 1.46, "C5–N9": 1.36, "N9–C10": 1.46}, "bader_charge_e": -2.48, "bader_charges_e": {"C1": -0.61, "N4": -1.35, "C5": 0.89, "C6": -0.52, "N9": -1.35, "C10": 0.32}, "work_function_eV": {"clean": 4.09, "with_it": 3.83}, "d_band_centre_of_the_bonded_atoms_when_clean_eV": -3.45, "largest_move_of_a_slab_atom_Å": 0.51, "wavenumbers_cm-1": "454i 105 156 177 194 227 247 294 324 353 393 428 530 553 634 684 699 730 875 889 924 1020 1082 1097 1130 1290 1314 1322 1407 1418 1435 1454 2864 2960 2977 2995 3002 3059 3060", "structure_Å": "C1 0.00 0.00 1.84; H2 -0.98 0.19 2.30; H3 0.80 0.05 2.59; N4 0.68 1.90 1.33; C5 0.38 3.10 1.88; C6 1.48 4.03 2.14; H7 2.43 3.55 2.37; H8 1.25 4.83 2.86; N9 -0.91 3.53 1.92; C10 -1.25 4.67 2.76; H11 -0.90 4.51 3.80; H12 -0.82 5.63 2.40; H13 -2.34 4.78 2.78; Al(s) 0.38 -1.11 0.18; Cu(s) -0.61 1.19 -0.11; Al(s) 1.96 1.40 0.04; Al(s) 1.71 4.98 0.26; Al(s) -1.69 3.43 0.18"}}, "run_times": ["a search for a fragment's poses with the learned potential PET-MAD (128 atoms): 1,140 s on 16 vCPUs (AMD EPYC).", "a search for a step's saddles with the learned potential PET-MAD (128 atoms): 1,122 s on 16 vCPUs (Intel Xeon).", "rev-vdW-DF2 search for a saddle and its ends in our DFT code, with the learned potential PET-MAD choosing the steps (128 atoms): 932 s on 16 vCPUs (AMD EPYC).", "rev-vdW-DF2 relaxation of a slab in our DFT code (115 atoms): 109 s on 16 vCPUs (Intel Xeon).", "rev-vdW-DF2 single point on a slab in our DFT code, with a search for lower electronic states, 3 runs (115 to 128 atoms): 61 to 696 s each on 16 vCPUs (AMD EPYC, Intel Xeon).", "r²SCAN+rVV10 single point on a slab in our DFT code, with a search for lower electronic states, 2 runs (115 to 128 atoms): 171 to 211 s each on 16 vCPUs (AMD EPYC).", "optB88-vdW single point on a slab in our DFT code, with a search for lower electronic states, 2 runs (115 to 128 atoms): 76 to 266 s each on 16 vCPUs (AMD EPYC, Intel Xeon).", "RPBE single point on a slab in our DFT code, with a search for lower electronic states, 2 runs (115 to 128 atoms): 43 to 57 s each on 16 vCPUs (AMD EPYC).", "searches for saddles and their ends with a learned potential, and not DFT (128 atoms): 12 s on one shared H100.", "rev-vdW-DF2 force constants of an adsorbate by finite differences in our DFT code, 3 runs (128 atoms): 576 to 1,111 s each on 16 vCPUs (AMD EPYC, Intel Xeon)."]}